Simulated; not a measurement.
{"what": "the C 1s, Si 2p, Ti 2p and O 1s XPS lines at a defect", "defect": "C in place of O", "place": "2.7 Å from the electrode's outer plane at interface 1", "stack": "amorphous SiO₂ between TiN(001) electrodes with 1.7 more O per nm²", "series": ["XPS lines: Impurities in place of O at interface 1, in a stack of amorphous SiO₂ between TiN(001) electrodes with 1.7 more O per nm², by the element", "XPS lines: C in place of O at the interface, for amorphous SiO₂ between electrodes, by the electrode"], "model": "The clean cell has 266 atoms and an area of 116 Å², with sides of 10.8 and 10.8 Å. It repeats the electrode and the oxide with no vacuum, so it's a shorted capacitor with two interfaces, whose outer planes of metal are 20.8 Å apart. The electrode is 5 atomic planes of rock-salt TiN(001). It has r²SCAN's lattice. The oxide has 2 O atoms beyond its formula for each interface. The learned potential PET-MAD melted the oxide and cooled it over 19 ps to its bulk's density, with springs that kept the electrode whole, the silica fully bonded and the layers from mixing. r²SCAN took the lowest of 2 such stacks, tried 14 local disturbances on it (none of the last round lowered it by over 0.06 eV), and relaxed its atoms and period. It is one model, and a real interface has many structures. A barrier comes from a straight line through the oxide's inner potentials, extended towards the metal, though in a glass they can bend. ", "method": "XPS binding energies by ΔSCF in VASP 6.6.1, with plane waves to 420 eV and PAW potentials, in the meta-GGA r²SCAN, the meta-GGA LAK and the GGA PBEsol, each self-consistent. A binding energy is the total energy with one core electron taken from one atom, less the ground state's, with the atoms held. The valence electrons relax about the hole. The hole is spherical and has no spin, and the other core electrons are frozen, so there are no multiplets, spin–orbit splittings, satellites or widths. The structures were relaxed beforehand in our DFT code's r²SCAN. The runs have the one k-point (¼, ¼, 0), 0.2 eV of Gaussian smearing and no spin. The electron goes to the Fermi level, so the cell stays neutral. The hole's periodic images are removed by this study's own model of a Gaussian charge between grounded plates, with the oxide's calculated optical permittivity. The metal's electrons screen the hole, partly on its own atom, whose gain is counted in the bands within about 1 eV of the Fermi level. Holes are made only in the metal and within about 5.5 Å of it, since in so small a cell a further one and its images can pull the oxide's conduction band down to the Fermi level. The defect has the lowest form that a search found near its site, from starts that were built by rule or proposed by learned potentials. It's named as it was built, and its bonds show what it became. Only a few of the added and near atoms have a hole. Most near ones were picked for a bond to an added atom or for the largest change of their potential in our DFT code, so they aren't typical. The Fermi level sets its charge. Its own images are removed by that model too, with the static permittivity and a charge that is fitted to the far atoms' levels. The PAW files are C, N, O, Si_GW and Ti_sv. Where mixing didn't settle, a run went on by direct minimisation, and any error from FEXCP is that first try's.", "known_errors": "Against measurements, this study's HSE06 values (r²SCAN's at metals) were off on average by 0.32 eV (28.4%) in 55 shifts of atoms at interfaces or defects (with the right sign in 50 of the 51 of 0.3 eV or more), 0.33 eV (12.1%) in 16 shifts between layers (with the right sign in 16 of the 16 of 0.3 eV or more) and 0.42 eV (42% of a typical shift of 1 eV) in 38 lines counted from another element's or from a metal's Fermi level. Our marks are 25% with nine right signs in ten for each of the first two groups, and 0.5 eV for the third. By those, the first misses. Without GeO₂'s values, whose miss led us to change Ge's PAW file, the first group was 0.29 eV (26.6%) off, and the first misses. 49 more measured values have no calculated one. A measured peak's assignment to a bonding is itself often inferred, and some were measured on another shell, as Ga's and Ge's 3d. Of the shifts in the first two groups, Si's 36 were 0.20 eV (10.8%) off; O's 12 were 0.50 eV (32.1%) off. As a test of the frozen core, HSE06's shifts between gas molecules were set against all-electron ΔSCF in PySCF: C 1s was, on average over 6 shifts, 0.09 eV (2%) off, mostly too large; Si 2p was, on average over 5 shifts, 0.26 eV (12%) too large; Ti 2p was, in one shift, 0.29 eV (7%) too large; O 1s was, on average over 15 shifts, 0.02 eV (1%) off. The oxide's binding energies include this model's interface dipole, and are probably too high: against 18 measurements, such stacks' barriers for electrons in our DFT code's HSE06 were 0.8 eV off on average (25%) with oxidised interfaces and 1.3 eV (42%) with stoichiometric ones, mostly too low. In r²SCAN, in two stacks on Ru, a 4 × 4 mesh of k-points lowered the metal's line by 0.12 to 0.13 eV, which can be most of a metal atom's shift, and six of the oxide's by up to 0.06 eV (6% of a shift of 1 eV). In four stacks, twice the area moved eight of the oxide's lines by −0.07 to +0.12 eV. It raised most those whose hole draws part of an electron into the oxide, as happens where the barrier is low. ", "notes": ["With the defect, O142 lies 2.2 Å from its own site in the clean stack."], "conventions": "A shift is positive where the binding energy is higher, and counts from a layer's mean line in the clean stack: Si 2p and O 1s from that of the amorphous SiO₂ and Ti 2p from that of the electrode. A mean line is that of the layer's regular inner atoms, with their mean initial state and the mean screening of up to three of them. In the oxide they are those 3 to 5.5 Å from the metal, which screens them more than it would a thick film, and so unevenly that this zero is uncertain by a few tenths of an eV. A shift's initial-state part is that of the core's Kohn–Sham level in the ground state, and its final-state part is the rest, which comes from how the hole is screened. Each binding energy is calculated as a difference from the same line in a gas, and put on an absolute scale by the measured C 1s at 290.91 eV in CH₄ (as given in Huang, J. Chem. Theory Comput., 20, 7990, 2024), Si 2p at 107.3 eV in SiH₄ (as given in Ozaki, arXiv:1607.05544, 2016), Ti 2p₃/₂ at 465.4 eV in TiCl₄ (as given in Kahk, Faraday Discuss., 236, 364, 2022) and O 1s at 539.9 eV in H₂O (as given in Huang, J. Chem. Theory Comput., 20, 7990, 2024). A shift uses no measured value. Bader charges are our DFT code's, in r²SCAN, without the hole. Atoms keep their numbers in the clean stack. A depth counts from the plane that divides two layers, which an interface's own atoms can lie on either side of. Added atoms follow the last. A change is an atom's binding energy with the defect, less its own in the clean stack. Places in Å count from the defect's centre, with z across the layers.", "mean_lines_of_the_clean_stack": [{"line": "Ti 2p", "layer": "electrode", "inner_atoms": 13, "of_which_a_hole_counts_in_the_mean": 1, "shift_eV": "the zero", "Ti 2p₃/₂ binding energy from the Fermi level, eV": {"r²SCAN": 455.09, "LAK": 454.97, "PBEsol": 455.55}, "standard_deviation_of_their_initial_state_shifts_in_PBEsol_eV": 0.05}, {"line": "Si 2p", "layer": "amorphous SiO₂", "inner_atoms": 13, "of_which_a_hole_counts_in_the_mean": 3, "shift_eV": "the zero", "Si 2p binding energy from the Fermi level, eV": {"r²SCAN": 103.73, "LAK": 103.95, "PBEsol": 103.39}, "standard_deviation_of_their_initial_state_shifts_in_PBEsol_eV": 0.28, "part of the line that is screening by the other layers, in the continuum model, eV": -0.71}, {"line": "O 1s", "layer": "amorphous SiO₂", "inner_atoms": 26, "of_which_a_hole_counts_in_the_mean": 3, "shift_eV": "the zero", "O 1s binding energy from the Fermi level, eV": {"r²SCAN": 532.74, "LAK": 532.86, "PBEsol": 532.63}, "standard_deviation_of_their_initial_state_shifts_in_PBEsol_eV": 0.2, "part of the line that is screening by the other layers, in the continuum model, eV": -0.71}], "the_same_atoms_in_the_clean_stack": [{"atom": "Si259", "place": "2.1 Å into the amorphous SiO₂ from the electrode's outer plane at interface 1", "bonds_angstrom": {"O142": 1.614, "O241": 1.643, "O236": 1.677, "N112": 1.713}, "bader_charge": 3.28, "Si 2p shift, eV": {"r²SCAN": -0.54, "LAK": -0.55, "PBEsol": -0.49}, "parts_of_PBEsol's_shift_eV": {"initial_state": 0.24, "final_state": -0.73}, "Si 2p binding energy from the Fermi level, eV": {"r²SCAN": 103.19, "LAK": 103.39, "PBEsol": 102.9}, "its_gain_of_electrons_with_the_hole_in_r²SCAN": 0.06}, {"atom": "Ti116", "place": "in the electrode's outer plane at interface 1", "bonds_angstrom": {"N82": 2.017, "N122": 2.024, "N106": 2.089, "N111": 2.115, "O241": 2.147, "N112": 2.369}, "bader_charge": 1.88, "Ti 2p shift, eV": {"r²SCAN": 0.06, "LAK": 0.08, "PBEsol": 0.01}, "parts_of_PBEsol's_shift_eV": {"initial_state": 0.02, "final_state": -0.01}, "Ti 2p₃/₂ binding energy from the Fermi level, eV": {"r²SCAN": 455.16, "LAK": 455.05, "PBEsol": 455.56}}, {"atom": "O142", "place": "3.5 Å into the amorphous SiO₂ from the electrode's outer plane at interface 1", "bonds_angstrom": {"Si259": 1.614, "Si239": 1.654}, "bond_angles_degrees": [115], "bader_charge": -1.67, "O 1s shift, eV": {"r²SCAN": -0.07, "LAK": -0.08, "PBEsol": -0.08}, "parts_of_PBEsol's_shift_eV": {"initial_state": 0.24, "final_state": -0.32}, "O 1s binding energy from the Fermi level, eV": {"r²SCAN": 532.67, "LAK": 532.78, "PBEsol": 532.55}, "its_gain_of_electrons_with_the_hole_in_r²SCAN": 0.0}], "with_the_defect": [{"place": "2.7 Å into the amorphous SiO₂ from the electrode's outer plane at interface 1", "new_bonds_angstrom": {"Ti124–O142": 1.89, "Si185–C267": 1.8, "Si239–C267": 1.81, "Si259–C267": 1.74}, "broken_bonds_angstrom": {"O142–Si239": 3.35}, "atoms_with_a_hole": [{"atom": "C267", "which": "added", "place": "2.7 Å into the amorphous SiO₂ from the electrode's outer plane at interface 1", "bonds_angstrom": {"Si259": 1.741, "Si185": 1.804, "Si239": 1.813}, "bond_angles_degrees": [107, 114, 138], "bader_charge": -2.82, "C 1s binding energy from the Fermi level, eV": {"r²SCAN": 281.93, "LAK": 281.97, "PBEsol": 282.19}, "its_gain_of_electrons_with_the_hole_in_r²SCAN": -0.01}, {"atom": "Si259", "which": "bonded to the added C", "place": "1.9 Å into the amorphous SiO₂ from the electrode's outer plane at interface 1", "bonds_angstrom": {"O142": 1.629, "O236": 1.726, "C267": 1.741, "N112": 1.83}, "bader_charge": 3.16, "Si 2p shift, eV": {"r²SCAN": -1.95, "LAK": -2.01, "PBEsol": -1.77}, "parts_of_PBEsol's_shift_eV": {"initial_state": -0.79, "final_state": -0.98}, "Si 2p binding energy from the Fermi level, eV": {"r²SCAN": 101.78, "LAK": 101.94, "PBEsol": 101.62}, "its_gain_of_electrons_with_the_hole_in_r²SCAN": 0.01, "change_eV": {"r²SCAN": -1.41, "LAK": -1.45, "PBEsol": -1.28}, "parts_of_PBEsol's_change_eV": {"initial_state": -1.03, "final_state": -0.25}}, {"atom": "Ti116", "which": "3.0 Å from the defect's centre", "place": "in the electrode's outer plane at interface 1", "bonds_angstrom": {"N82": 2.009, "N106": 2.065, "N122": 2.104, "N112": 2.127, "N111": 2.148}, "bader_charge": 1.87, "Ti 2p shift, eV": {"r²SCAN": 0.14, "LAK": 0.16, "PBEsol": 0.07}, "parts_of_PBEsol's_shift_eV": {"initial_state": 0.11, "final_state": -0.04}, "Ti 2p₃/₂ binding energy from the Fermi level, eV": {"r²SCAN": 455.23, "LAK": 455.13, "PBEsol": 455.61}, "change_eV": {"r²SCAN": 0.08, "LAK": 0.08, "PBEsol": 0.06}, "parts_of_PBEsol's_change_eV": {"initial_state": 0.09, "final_state": -0.03}}, {"atom": "O142", "which": "3.0 Å from the defect's centre", "place": "2.1 Å into the amorphous SiO₂ from the electrode's outer plane at interface 1", "bonds_angstrom": {"Si259": 1.629, "Ti124": 1.889}, "bond_angles_degrees": [103], "bader_charge": -1.41, "O 1s shift, eV": {"r²SCAN": -2.36, "LAK": -2.42, "PBEsol": -2.21}, "parts_of_PBEsol's_shift_eV": {"initial_state": -0.6, "final_state": -1.61}, "O 1s binding energy from the Fermi level, eV": {"r²SCAN": 530.38, "LAK": 530.43, "PBEsol": 530.42}, "its_gain_of_electrons_with_the_hole_in_r²SCAN": -0.01, "change_eV": {"r²SCAN": -2.29, "LAK": -2.35, "PBEsol": -2.13}, "parts_of_PBEsol's_change_eV": {"initial_state": -0.84, "final_state": -1.29}}], "near_atoms_angstrom": {"C267": [0.0, 0.0, 0.0], "Si259": [-1.18, -0.98, -0.83], "Si185": [1.79, 0.1, 0.16], "Si239": [-0.88, 1.42, 0.7], "O208": [-1.76, 1.93, -0.59], "O138": [0.32, 2.42, 1.26], "O249": [2.18, -0.08, 1.75], "O171": [2.19, 1.7, -0.38], "O236": [-0.69, -2.63, -0.7], "O202": [1.04, -2.38, 1.34], "N112": [-1.2, -0.59, -2.62], "Ti116": [0.84, -0.03, -2.86], "O176": [2.74, -0.99, -0.66], "O142": [-2.8, -0.94, -0.68], "O224": [-1.83, 1.48, 2.06], "Si216": [1.3, 3.0, 0.15], "Si253": [1.67, -1.43, 2.49]}, "PBEsol's initial-state changes of the near atoms' lines, with no hole, eV": {"Si259 2p": -1.03, "Si185 2p": -0.77, "Si239 2p": -0.81, "O208 1s": -0.18, "O138 1s": -0.67, "O249 1s": -0.61, "O171 1s": -0.44, "O236 1s": -0.42, "O202 1s": -0.37, "N112 1s": -0.08, "Ti116 2p": 0.09, "O176 1s": 0.28, "O142 1s": -0.84, "O224 1s": -0.46, "Si216 2p": -0.59, "Si253 2p": -0.38}}], "agreement_of_the_functionals_on_the_changes": {"margin": 0.1, "all methods": {"on_each_atom's_sign": {"agree": 2, "disagree": 0, "too_close_to_tell": 1}, "on_each_pair's_order": {"agree": 3, "disagree": 0}}, "LAK against r²SCAN": {"on_each_atom's_sign": {"agree": 2, "disagree": 0, "too_close_to_tell": 1}, "on_each_pair's_order": {"agree": 3, "disagree": 0}, "mean_difference": -0.0333, "mean_absolute_difference_as_percent_of_the_mean_size": 2.6, "mean_absolute_difference_in_changes_between_atoms_as_percent_of_their_mean_size": 2.5}, "PBEsol against r²SCAN": {"on_each_atom's_sign": {"agree": 2, "disagree": 0, "too_close_to_tell": 1}, "on_each_pair's_order": {"agree": 3, "disagree": 0}, "mean_difference": 0.09, "mean_absolute_difference_as_percent_of_the_mean_size": 8.2, "mean_absolute_difference_in_changes_between_atoms_as_percent_of_their_mean_size": 7.6}}, "median minutes for one hole on 32 CPUs, with each functional starting from the last one's orbitals": {"PBEsol": 10.7, "r²SCAN": 5.8, "LAK": 5.5}, "run_times": ["single points of the ground state in VASP, in PBEsol, then r²SCAN, then LAK, 2 runs (266 atoms): 2,045 to 2,598 s each on 32 vCPUs (AMD EPYC).", "single points with a core hole in VASP, in PBEsol, then r²SCAN, then LAK, 14 runs (266 atoms): 1,004 to 2,036 s each on 32 vCPUs (AMD EPYC, Intel Xeon)."]}